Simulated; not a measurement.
{"formula": "Ge2SeS", "space_group": "P2_1/m", "property": "effective masses", "method": {"name": "r²SCAN+rVV10 without spin–orbit coupling or phonons, as the bare bands' conductivity masses, averaged over each edge's carriers at 300 K", "program": "The DFT code and BoltzTraP2 26.3.1", "known_error": "In our tests against HSE06 with spin–orbit coupling, r²SCAN's mean masses were 8% off for the electrons of 12 semiconductors and 13% off for the holes of nine, which were mostly too light."}, "notes": ["The layers lie in the ab plane.", "A carrier's mass is the harmonic mean over directions.", "The distance to the next band is the least at one k-point, among the states within 0.1 eV of the edge.", "Coordinates of k are in the reciprocal axes of the conventional cell.", "The remaining notes are on the crystal's structure and ground state.", "The gap in r²SCAN+rVV10 is typically 20 to 30% too narrow, by our tests."], "caution": "Some of these results are doubtful; see the notes after them.", "structure": {"cell": {"a": 4.499, "b": 3.708, "c": 10.725, "beta": 90.54}, "sites": [["Ge", "2e", 0.1103, 0.25, 0.3669], ["Ge", "2e", 0.3631, 0.25, 0.8847], ["Se", "2e", 0.5082, 0.25, 0.6536], ["S", "2e", 0.9856, 0.25, 0.1462]], "relaxed_in": "r²SCAN+rVV10", "starting_structure": "an ordered model of a disordered alloy, made by putting other elements into a structure from the Materials Project or the Crystallography Open Database and relaxing it with the learned potential PET-OMat"}, "values": {"electron_mass_mₑ": 0.39, "electron_masses_by_direction_mₑ": {"at 2° from c": 0.22, "at 2° from the normal to the bc plane": 0.5, "along b": 0.8}, "electron_mass_within_layers_mₑ": 0.61, "electron_density_of_states_mass_mₑ": 1.4, "effective_density_of_conduction_states_at_300_K_per_cm3": 4.4e+19, "conduction_bottom_at": "Γ", "distance_to_the_next_conduction_band_eV": 0.0, "hole_mass_mₑ": 0.91, "hole_masses_by_direction_mₑ": {"at 4° from c": 0.46, "along b": 1.7, "at 4° from the normal to the bc plane": 1.8}, "hole_mass_within_layers_mₑ": 1.7, "hole_density_of_states_mass_mₑ": 1.3, "effective_density_of_valence_states_at_300_K_per_cm3": 3.7e+19, "valence_top_at": "Γ", "distance_to_the_next_valence_band_eV": 0.43}, "ground_state": {"method": "r²SCAN+rVV10", "program": "dft", "energy_above_hull_meV_per_atom": 30, "magnetic_order": "none"}, "notes_on_the_results": {"notes": ["HSE06 puts the conduction bottom near k = (0, 0.39, 0), so the electrons' masses may differ from these."]}, "run_times": {"this_property": ["r²SCAN+rVV10 single point with band energies (8 atoms, 60 k-points, bands at 86 k-points): 11 s on 4 vCPUs (AMD EPYC).", "r²SCAN+rVV10 single point with band energies, 4 runs (8 atoms, 60 k-points): from 8 s (bands at 293 k-points) to 9 s (bands at 320 k-points) on 16 vCPUs (AMD EPYC), summing to 33 s.", "BoltzTraP2, band interpolation and Boltzmann transport (8 atoms, 6 bands, 609 irreducible k-points): 6 s on 4 vCPUs (Intel Xeon).", "Together these used 9.9 vCPU-minutes."]}}